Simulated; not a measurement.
{"property": "adsorption energy", "adsorbate": "Al(iBu)3", "adsorbate_name": "triisobutylaluminium", "adsorbate_formula": "C12H27Al", "surface": "bare Cu(111)", "series": ["Adsorption of compounds of Al on bare Cu(111), changing the ligands", "Adsorption of Al(iBu)3 on the metals, nitrides and oxides that meet in selective deposition, changing the surface"], "definition": "The energy of the slab with one adsorbate, less those of the relaxed clean slab and the free adsorbate, so that a negative one means binding. It has no zero-point, thermal or spin–orbit term.", "method": "Plane-wave PAW DFT, with a dipole correction and Gaussian smearing of 0.2 eV, extrapolated to none. r²SCAN+rVV10 relaxed the slabs at a cutoff of 570 eV with a shifted 2×2 mesh, and their energies are single points with a shifted 3×3 mesh. rev-vdW-DF2 and vdW-DF2 each relaxed the lowest structure and its references again, with no search of its own (so a looser form may be lower in it) and with the slab scaled to its own lattice, at 510 eV (570 for vdW-DF2). The free adsorbate is in a box, at Γ with 0.01 eV of smearing, relaxed from a conformer that the learned potential OrbMol chose. The DFT code's cutoffs are the middle of a smooth edge, and its single points have its search for lower electronic states. The slab's runs have no spin.", "slab": "The slab was cut from the bulk crystal, with 4 atomic layers. The lowest 2 are held at the bulk's places. Its pattern was then repeated in a wider cell. Its cell has 108 Cu, and one adsorbate on one side, which is 0.67 per nm².", "search": "The learned potential PET-MAD with D3 and another learned potential proposed poses from 240 starts and 48 further moves. DFT took a few steps in 10 trials, and went on to relax 4. The search was for the whole molecule, and didn't look for its reactions, whose products may lie much lower. Starts were put in contact, so a barrier may lie between the gas and a structure here.", "known_errors": "Against 16 measured energies of NH₃ and small organic molecules on Cu, Ag, Au and Pt, r²SCAN+rVV10 failed our check. It missed them by 0.22 eV on average (31% of their mean), always binding too strongly, and changes between like cases by 0.22 eV (42%). The other methods' errors in the energies were 11% in rev-vdW-DF2, 34% in vdW-DF2 and 55% in RPBE (4 cases). None of those adsorbates had Al. Against the RPA on its own structures, on Cu, Ru, Mo and TiN, r²SCAN+rVV10 bound molecules more strongly by 0.42 eV on average (44%, in 38 cases), and atoms and radicals by 0.45 eV (12%, in 17). rev-vdW-DF2 did so by 21% and 13%. In 70 random cases, two searches that were at least as thorough as this one differed by over 0.05 eV in five (by up to 1.2 eV, or about 50%), and in a sixth only one of them found a minimum with the molecule whole. So a lower structure is missed in a few per cent or more. In 25 cases, 1.3 to 2 times the area moved the energy by 0.02 eV on average (1%), and 0.19 at most. On ten metallic faces two more held layers moved CO's and O's energies by 0.06 eV on average (2%), and by 0.13 at most.", "adsorption_energy_eV": {"r²SCAN+rVV10": -1.84, "rev-vdW-DF2": -1.4, "vdW-DF2": -0.95}, "agreement": "The 3 functionals agree on the sign. They span 0.89 eV, or 48% of r²SCAN+rVV10's value.", "log10_of_the_desorption_rate_per_s": {"about": "Only an estimate, which takes the binding energy for the barrier. Its prefactor of 1e16 per second is assumed, and could be off by two or three powers of ten. Each 0.1 eV of error in the energy is about another, and r²SCAN+rVV10 mostly binds too strongly, so the true rate is probably higher, and may lie outside the range. A reaction may come first.", "150 °C": {"r²SCAN+rVV10": -6, "range_over_the_functionals": [-6, 5]}, "300 °C": {"r²SCAN+rVV10": 0, "range_over_the_functionals": [0, 8]}}, "in_r²SCAN+rVV10": {"geometry": {"about": "A bond here is a distance within 0.4 Å of the sum of two covalent radii, or 0.3 Å with H.", "binding": "Its Al is bonded to 3 Cu of the surface; 3 of its H are each bonded to 1 Cu of the surface.", "bonds_to_the_surface": {"adsorbate Al (which had bonds to 3 C) to surface Cu": {"ang": [2.73, 2.73, 2.73], "bond_index_ICOBI": [0.19, 0.19, 0.19]}, "adsorbate H (which had bonds to 1 C) to surface Cu": {"ang": [1.92, 1.93, 1.93], "bond_index_ICOBI": [0.04, 0.04, 0.04]}}, "height_of_its_lowest_Al_over_the_outermost_Cu_ang": 2.36, "its_most_changed_bonds_free_and_adsorbed_ang": {"Al–C": [[1.964, 2.029], [1.967, 2.029], [1.969, 2.029]], "C–H": [[1.098, 1.124], [1.098, 1.124], [1.099, 1.124], [1.098, 1.109]], "C–C": [[1.54, 1.526], [1.538, 1.526], [1.535, 1.526], [1.528, 1.52]]}, "angles_free_and_adsorbed_deg": {"at its bonded Al": [[116.2, 121.9, 121.9], [110.0, 110.1, 110.1]]}, "largest_move_in_the_slab_but_for_H_ang": {"Cu": 0.05}, "shortest_distance_to_its_periodic_images_ang": 3.62}, "parts_of_the_energy_eV": {"straining_the_slab": 0.03, "straining_the_adsorbate": 0.91, "between_its_periodic_images_without_the_slab": -0.02, "joining_the_two_in_those_shapes": -2.76}, "rVV10's_term_within_the_whole_eV": -1.11, "bader_charges_e": {"net_on_the_adsorbate's_atoms": 0.01, "at_its_closest_bonds_before_and_after": {"adsorbate Al (which had bonds to 3 C)": [2.32, 2.23], "adsorbate H (which had bonds to 1 C)": [-0.04, -0.09], "surface Cu": [-0.03, -0.09]}}, "dipole_of_the_free_adsorbate_debye": 0.29, "work_function_clean_and_covered_eV": [4.94, 4.5], "d_band_centre_of_the_clean_site_from_the_fermi_level_eV": {"Cu": -2.6}, "other_relaxed_structures": [{"binding": "Its Al is bonded to 3 Cu of the surface; 1 of its C is bonded to 1 Cu of the surface.", "closest_bonds": ["adsorbate Al (which had bonds to 3 C) to surface Cu, 2.54 Å", "adsorbate Al (which had bonds to 3 C) to surface Cu, 2.60 Å"], "energy_from_the_same_zero_eV": -1.83}, {"binding": "Its Al is bonded to 3 Cu of the surface; 2 of its H are each bonded to 1 Cu of the surface.", "closest_bonds": ["adsorbate Al (which had bonds to 3 C) to surface Cu, 2.72 Å", "adsorbate Al (which had bonds to 3 C) to surface Cu, 2.73 Å"], "energy_from_the_same_zero_eV": -1.79}], "structure": {"about": "In Å, from the slab's nearest atom, with z along the outward normal.", "cell_ang": [[13.081, 0.0, 0.0], [-6.541, 11.329, 0.0], [0.0, 0.0, 30.0]], "adsorbate": ["Al 2.92 -2.53 2.37", "C 3.75 -5.92 3.49", "C 2.35 -5.64 2.97", "C 1.32 -6.56 3.62", "C 1.93 -4.18 3.03", "H 3.97 -6.99 3.46", "H 4.51 -5.40 2.90", "H 3.85 -5.58 4.53", "H 2.37 -5.94 1.88", "H 0.33 -6.40 3.19", "H 1.26 -6.35 4.69", "H 1.59 -7.61 3.49", "H 1.91 -3.89 4.10", "H 0.89 -4.11 2.71", "C 7.21 -1.89 3.62", "C 5.90 -1.46 2.97", "C 5.44 -0.11 3.48", "C 4.84 -2.55 3.02", "H 7.57 -2.83 3.20", "H 7.99 -1.14 3.50", "H 7.06 -2.05 4.70", "H 6.15 -1.30 1.88", "H 6.25 0.62 3.47", "H 4.62 0.29 2.88", "H 5.08 -0.20 4.52", "H 4.60 -2.73 4.09", "H 5.30 -3.49 2.70", "C -0.44 -1.57 3.44", "C 0.50 -0.48 2.96", "C 0.22 0.85 3.66", "C 1.98 -0.85 3.03", "H -1.48 -1.22 3.41", "H -0.38 -2.46 2.80", "H -0.20 -1.87 4.46", "H 0.25 -0.30 1.88", "H 0.86 1.64 3.27", "H -0.83 1.15 3.52", "H 0.40 0.76 4.73", "H 2.57 0.02 2.72", "H 2.24 -0.99 4.10"], "nearest_atoms_of_the_slab": ["Cu 0.00 0.00 0.00", "Cu 6.56 -1.26 0.00", "Cu 2.19 -6.31 0.00", "Cu 4.36 -2.53 0.05", "Cu 2.19 -3.77 0.05", "Cu 2.20 -1.27 0.06", "Cu 0.00 -2.53 -0.01", "Cu 4.38 -5.04 -0.01", "Cu 4.36 0.01 -0.01", "Cu 6.56 -3.80 -0.01", "Cu -0.01 -5.04 0.00", "Cu 2.20 1.27 0.00", "Cu 4.38 -7.57 0.01", "Cu 6.55 1.26 0.01", "Cu -2.18 -1.26 0.01", "Cu 0.01 2.52 0.01", "Cu 0.00 -7.56 0.01", "Cu 8.73 -2.53 0.01", "Cu -2.18 1.26 0.01", "Cu 2.19 -8.82 0.01", "Cu 8.73 0.00 0.01", "Cu -2.18 -3.78 0.02", "Cu 4.37 2.52 0.01", "Cu 6.55 -6.30 0.01"]}}, "as_the_other_functionals_relaxed_it": {"rev-vdW-DF2": {"lattice_longer_by_percent": 1.3, "binding": "Its Al is bonded to 3 Cu of the surface, in a hollow with no atom of the next layer beneath it.", "bond_from_its_Al_to_Cu_ang": 2.79}, "vdW-DF2": {"lattice_longer_by_percent": 5.4, "binding": "No atom of it is within bonding distance of the surface, and it has no ordinary hydrogen bond.", "distance_from_its_H_to_Cu_ang": 2.52}}, "orbital_levels_from_the_vacuum_eV": {"about": "An empty level within 1.2 eV of the vacuum is left out.", "r²SCAN+rVV10": {"free_adsorbate": {"highest_filled": -5.87}}}, "runs_below": "They are those on the slab with its adsorbate, and any that ran out of memory. The references' had like inputs, and are left out with their warnings. The first steps were stopped after six on purpose, which the DFT code can call a failure.", "run_times": ["relaxations with a learned potential, and not DFT (148 atoms): 78 s on one shared H100.", "search for poses with the learned potential PET-MAD-S 1.6.0 and D3 (148 atoms): 2,129 s on 16 vCPUs (AMD EPYC).", "r²SCAN+rVV10 first steps from several poses in the DFT code, 3 runs (148 atoms): 1,126 to 3,228 s each on 8 vCPUs (AMD EPYC, Intel Xeon).", "r²SCAN+rVV10 relaxation, 4 runs (148 atoms): 184 to 2,185 s each on 8 vCPUs (AMD EPYC).", "r²SCAN+rVV10 single point, 3 runs (148 atoms): 490 to 1,213 s each on 16 vCPUs (AMD EPYC).", "rev-vdW-DF2 relaxation (148 atoms): 446 s on 8 vCPUs (AMD EPYC).", "rev-vdW-DF2 single point (148 atoms): 116 s on 16 vCPUs (AMD EPYC).", "run in the DFT code that needed more memory: 121 s on 8 vCPUs (AMD EPYC).", "vdW-DF2 relaxation (148 atoms): 555 s on 16 vCPUs (AMD EPYC).", "vdW-DF2 single point (148 atoms): 112 s on 32 vCPUs (AMD EPYC)."]}